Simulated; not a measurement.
{"formula": "Ta2VO6", "space_group": "P4_2/mnm", "property": "Raman spectrum", "method": {"name": "harmonic modes at Γ, from force constants by displacements in r²SCAN+U", "program": "The DFT code, with our own scripts for the modes and their symmetries", "known_error": "In our tests on 11 magnets with a gap, ten of them with a U, half of 62 measured Raman lines were met within 1.2%, and nine in ten within 3.8%."}, "notes": ["The magnetic order has less symmetry than the atoms, and the modes are averaged over its domains, so any splitting that it causes is left out.", "Scattering by magnons is left out.", "The values leave out spin–orbit coupling.", "The remaining notes are on the crystal's structure and ground state.", "In our tests on oxides, the gap in r²SCAN with a U missed measured ones by 0.5 eV on average, and was about as often too wide as too narrow.", "r²SCAN+U can choose the wrong magnetic order, or give one to a crystal that really has none."], "caution": "The crystal's structure or ground state is in some doubt; see the notes after the results.", "values": {"lines_allowed_by_symmetry": 16, "strongest_line_cm-1": null, "strongest_line_percent_of_area": null, "strongest_line_efficiency_1e-9_per_cm_per_sr": null, "total_efficiency_1e-9_per_cm_per_sr": null, "lines": [{"frequency_cm-1": 42, "symmetry": "Eg", "kinetic_energy_and_motion": "Ta 99%"}, {"frequency_cm-1": 136, "symmetry": "B1g", "kinetic_energy_and_motion": "O 100%"}, {"frequency_cm-1": 189, "symmetry": "Eg", "kinetic_energy_and_motion": "Ta 89%"}, {"frequency_cm-1": 210, "symmetry": "B2g", "kinetic_energy_and_motion": "Ta 85%, O 15%"}, {"frequency_cm-1": 237, "symmetry": "A1g", "kinetic_energy_and_motion": "Ta 98%"}, {"frequency_cm-1": 240, "symmetry": "Eg", "kinetic_energy_and_motion": "O 93%"}, {"frequency_cm-1": 316, "symmetry": "B1g", "kinetic_energy_and_motion": "O 100%"}, {"frequency_cm-1": 430, "symmetry": "Eg", "kinetic_energy_and_motion": "O 97%; stretches Ta–O"}, {"frequency_cm-1": 447, "symmetry": "Eg", "kinetic_energy_and_motion": "O 98%; stretches Ta–O"}, {"frequency_cm-1": 468, "symmetry": "A1g", "kinetic_energy_and_motion": "O 98%"}, {"frequency_cm-1": 515, "symmetry": "B2g", "kinetic_energy_and_motion": "O 90%"}, {"frequency_cm-1": 578, "symmetry": "Eg", "kinetic_energy_and_motion": "O 100%; stretches Ta–O"}, {"frequency_cm-1": 623, "symmetry": "A1g", "kinetic_energy_and_motion": "O 100%; stretches Ta–O"}, {"frequency_cm-1": 677, "symmetry": "B2g", "kinetic_energy_and_motion": "O 96%; stretches Ta–O"}, {"frequency_cm-1": 685, "symmetry": "A1g", "kinetic_energy_and_motion": "O 99%; stretches Ta–O"}, {"frequency_cm-1": 850, "symmetry": "B2g", "kinetic_energy_and_motion": "O 99%; stretches Ta–O"}], "optical_modes_by_where_symmetry_allows_them": {"Raman": "4A1g + 2B1g + 4B2g + 6Eg", "infrared": "4A2u + 8Eu", "neither Raman nor infrared": "A1u + 2A2g + 5B1u + B2u"}}, "structure": {"cell": {"a": 4.778, "c": 9.149}, "sites": [["Ta", "4e", 0, 0, 0.3306], ["V", "2a", 0, 0, 0], ["O", "4f", 0.313, 0.313, 0], ["O", "8j", 0.2951, 0.2951, 0.3233]], "relaxed_in": "r²SCAN+U (U = 1 eV on V)", "starting_structure": "a measured one from the Crystallography Open Database"}, "ground_state": {"method": "r²SCAN+U", "program": "dft", "energy_above_hull_meV_per_atom": 0, "magnetic_order": "antiferromagnetic"}, "notes_on_the_results": {"notes": ["The lines' areas aren't calculated. The DFT code gives a magnet's only in a GGA, and in PBEsol without a U this one has no gap, or almost none.", "A separate calculation of its harmonic spectrum, by frozen waves, found no imaginary mode at its own wavevectors.", "The remaining notes are on the crystal's structure and ground state.", "Its volume ends 5% larger than in the measured structure from which it began, which is beyond the usual error.", "The lowest calculated mixture of competing phases rests on the fitted energy of V, with which that metal's compounds are usually off by 0.1 eV for each of its atoms, and seldom by over 0.3. Alloys and other metal-rich compounds of V are left out in r²SCAN+U, and one of them might lower the mixture."]}, "run_times": {"this_property": ["r²SCAN+U finite-difference Γ-point phonons with their ground state, 2 runs (36 atoms, spin-polarised): 52 min (60 k-points) and 3.6 h (224 k-points) on 16 vCPUs (AMD EPYC).", "PBEsol single point (36 atoms, 24 k-points, spin-polarised): 22 s on 4 vCPUs (AMD EPYC).", "Together these used 71 vCPU-hours."]}}